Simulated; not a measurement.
{"formula": "CsAgCo2Cl6", "space_group": "C2/c", "property": "electric field gradients and quadrupole couplings", "method": {"name": "r²SCAN+U+rVV10 (U = 2.3 eV on Co)", "program": "dft", "known_error": "In our tests on 74 crystals, none a known magnet or with a U, 83 quadrupole couplings lay typically 10% from the measured ones, but small ones can be far off, and in four salts with nearly degenerate d orbitals Fe's Mössbauer splittings were mostly 1.6 to 3 times too large."}, "notes": ["The gradients are for atoms at rest. Vzz is the tensor's principal value of largest size. A coupling is the size of eQVzz/h, for the isotope's tabulated quadrupole moment Q (Stone, IAEA, INDC(NDS)-0833, 2021). A site's number counts its element's sites in the structure's order.", "The gradients are those of the magnetic state, whose order, uneven filling of the orbitals or slight distortion can give a site a gradient or an asymmetry that the structure's symmetry forbids. Where it makes a site's atoms differ, the largest is given. An NQR line leaves out the hyperfine field of that order, which would split it.", "The remaining notes are on the crystal's structure and ground state.", "In our tests on five chlorides and bromides, the gap in r²SCAN with a U was up to 1.5 eV too narrow.", "r²SCAN+U+rVV10 can choose the wrong magnetic order, or give one to a crystal that really has none."], "caution": "Some of these results are doubtful; see the notes after them.", "structure": {"cell": {"a": 13.207, "b": 12.16, "c": 7.046, "beta": 106.33}, "sites": [["Cs", "4e", 0, 0.2029, 0.25], ["Ag", "4e", 0, 0.6097, 0.25], ["Co", "8f", 0.215, 0.0893, 0.7858], ["Cl", "8f", 0.1102, 0.4343, 0.1292], ["Cl", "8f", 0.1354, 0.0233, 0.0168], ["Cl", "8f", 0.1649, 0.2649, 0.7141]], "relaxed_in": "r²SCAN+U+rVV10 (U = 2.3 eV on Co)", "starting_structure": "a calculated one from the Alexandria database"}, "values": {"sites": {"Cs": {"Vzz_1e21_V_per_m2": 4.16, "asymmetry": 0.81, "isotope": "133Cs", "quadrupole_coupling_size_MHz": 0.345, "highest_NQR_line_MHz": 0.069}, "Ag": {"Vzz_1e21_V_per_m2": -2.8, "asymmetry": 0.41}, "Co": {"Vzz_1e21_V_per_m2": 0.51, "asymmetry": 0.77, "isotope": "59Co", "quadrupole_coupling_size_MHz": 5.14, "highest_NQR_line_MHz": 1.03}, "Cl1": {"Vzz_1e21_V_per_m2": 8.72, "asymmetry": 0.66, "Vzz_axis": "towards a neighbouring Co", "isotope": "35Cl", "quadrupole_coupling_size_MHz": 17.2, "highest_NQR_line_MHz": 9.22}, "Cl2": {"Vzz_1e21_V_per_m2": 10.6, "asymmetry": 0.6, "Vzz_axis": "at 28° to its shortest bond (to Co)", "isotope": "35Cl", "quadrupole_coupling_size_MHz": 20.9, "highest_NQR_line_MHz": 11.1}, "Cl3": {"Vzz_1e21_V_per_m2": 10.5, "asymmetry": 0.39, "Vzz_axis": "at 13° to its shortest bond (to Co)", "isotope": "35Cl", "quadrupole_coupling_size_MHz": 20.7, "highest_NQR_line_MHz": 10.6}}}, "ground_state": {"method": "r²SCAN+U+rVV10", "program": "dft", "energy_above_hull_meV_per_atom": 60, "magnetic_order": "antiferromagnetic"}, "notes_on_the_results": {"notes": ["By Löwdin's projections, Cl1's p orbital along the axis of Vzz holds 1.77 electrons, and the two across it 1.90 each on average; Cl2's p orbital along the axis of Vzz holds 1.78 electrons, and the two across it 1.89 each on average; Cl3's p orbital along the axis of Vzz holds 1.77 electrons, and the two across it 1.91 each on average. These counts move charge from anions to cations, so they compare only between sites with like neighbours, and to about 0.03 electron. In our tests an imbalance of under 0.2 electron followed the gradient poorly.", "Where the asymmetry is near 1, Vzz's sign and axis say little.", "The remaining notes are on the crystal's structure and ground state.", "The electrons with a U may settle in several states, and this is the lowest that a search found in this cell."]}, "run_times": {"this_property": ["r²SCAN+U+rVV10 single point with electric field gradients (20 atoms, 75 k-points, spin-polarised): 68 s on 16 vCPUs (Intel Xeon).", "r²SCAN+U+rVV10 single point (20 atoms, 75 k-points, spin-polarised): 1.9 min on 16 vCPUs (Intel Xeon).", "Together these used 49 vCPU-minutes."]}}